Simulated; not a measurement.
{"formula": "Sr3Pd3In", "space_group": "Cmcm", "property": "Bader charges", "method": {"name": "r²SCAN, with Bader's analysis of the density", "program": "our DFT code", "known_error": "In our tests on over 100 crystals, our DFT code's and VASP's mean charges of an element differed by 0.01 e in the median, and by about 0.3 e at most, in perchlorates, where our DFT code's match a calculation with all the electrons."}, "notes": ["Sites are numbered by element in the order of the structure's list, and are given only where an element's atoms differ by 0.05 e or more.", "A Bader charge is not an oxidation state: in a salt it's usually smaller, and in an alloy it also counts how the atoms share the space.", "Our own script averages the atoms' charges, and gives any maximum of the density on a bond between two like atoms of a non-metal or metalloid to those atoms.", "Electrons between the atoms, as in an electride, count as an atom's unless the density has a maximum there."], "structure": {"cell": {"a": 4.492, "b": 11.33, "c": 14.557}, "sites": [["Sr", "4c", 0, 0.0105, 0.25], ["Sr", "8f", 0, 0.2887, 0.1058], ["Pd", "4c", 0, 0.7074, 0.25], ["Pd", "8f", 0, 0.4234, 0.5887], ["In", "4a", 0, 0, 0]], "relaxed_in": "r²SCAN", "starting_structure": "a calculated one from the Alexandria database"}, "values": {"mean_charges_e": {"Sr": 1.3, "Pd": -1.23, "In": -0.21}, "charges_of_unlike_sites_e": {"Pd1": -1.41, "Pd2": -1.14}, "mean_basin_volumes_Å3": {"Sr": 21.1, "Pd": 31.0, "In": 29.1}}, "ground_state": {"method": "r²SCAN", "program": "our DFT code", "energy_above_hull_meV_per_atom": 26, "magnetic_order": "none"}, "run_times": {"this_property": ["Our DFT code, r²SCAN single point with Bader charges (14 atoms, 288 k-points): 22 s on 16 vCPUs (AMD EPYC)."]}}